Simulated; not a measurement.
{"material": "amorphous Ge₄₉Sb₁₈Se₃₃", "family": "selector and phase-change alloys", "design": {"base": "Ge", "second": "Sb", "second_percent": 18, "third": "Se", "third_percent": 33, "fourth": null, "fourth_percent": 0}, "nominal_atomic_percent": {"Ge": 49.0, "Sb": 18.0, "Se": 33.0}, "method": "One cell of this glass, which learned potentials quenched from the melt and DFT then relaxed. One cell's values scatter about the glass's. The melts were cooled under a load, which was chosen to bring six trial glasses near their measured densities. So fast a quench leaves more disorder than a real glass has, and the composition may really crystallise or unmix. VASP then calculated the cells in r²SCAN+rVV10 at one k-point, without spin. A cell counts as relaxed if no force is over 0.15 eV/Å. A learned potential proposes how the ions follow a strain or a field, and directions in which it slides are pinned. That can leave one cell's modulus a fifth too high. The moduli are Voigt's averages, an upper bound. Neighbours are counted within 0.4 Å of the sum of their covalent radii but not across four-membered rings, and their means are over the atoms. The mean bond length averages each kind of bond's median. The formation energy is from the elements' crystals and molecules, whose runs had their own cutoff and k-meshes, with no correction. The electrons' responses are plain r²SCAN's. The spectrum is of independent electrons on a finer mesh, with the empty bands raised by HSE06's shift. Tauc's line is fitted where α is 100,000 to 400,000 per cm. The index is at 1550 nm, from that spectrum alone. The index leaves out the defects' absorption, below the Tauc gap or under 0.25 eV in r²SCAN. A nearly gapless cell's index can be a fifth from the others'.", "check_against_measurements": {"summary": "Against measurements on chalcogenide films and glasses, this method's mean error, and its root-mean-square error in a change, were: density 3% low and 4% (32 cases, and 1 with no value); Young's modulus 14% low and 20% (32 cases); index 7% high and 11% (18 cases); dielectric constant κ 4% high and 24% (8 cases, and 2 with no value); Tauc gap 22% low and 29% (27 cases). Over amorphous materials of all sorts, they were 1% high and 2% for 50 bond lengths, and 1% high and 13% for 53 coordination numbers. Between like materials the Tauc gap did no better than predicting no change. There were too few cases to judge dielectric constant κ. No formation energy or thermal conductivity was compared.", "properties": {"density": {"bar": "met", "least_change_taken_as_resolved": "10%"}, "Young's modulus": {"bar": "missed, with an error in a change of 20%, against a bar of 13% and 44% for predicting no change", "least_change_taken_as_resolved": "22%"}, "refractive index": {"bar": "missed, with an error in a change of 11%, against a bar of 3.5% and 22% for predicting no change", "least_change_taken_as_resolved": "13%"}, "mean bond length": {"bar": "missed, with an error in a change of 2.7% among films, against a bar of 2% and 22% for predicting no change", "least_change_taken_as_resolved": "4%"}, "mean coordination number": {"bar": "missed, with an error in a change of 13% (15% among films), against a bar of 10% and 69% for predicting no change", "least_change_taken_as_resolved": "17%"}}, "failed": {"Tauc gap, between like materials": "an error in a change of 29%, against a bar of 9% and 24% for predicting no change"}}, "doubts": ["Its gap in r²SCAN is under 0.25 eV on the spectrum's finer mesh, and defect levels often inflate such a cell's ε∞, which here is 17.5."], "atoms_in_the_cell": {"Ge": 49, "Sb": 18, "Se": 33}, "density_g_per_cm3": 5.149, "youngs_modulus_gpa": 42.46, "mean_coordination": 3.26, "mean_bond_length_angstrom": 2.56, "formation_energy_ev_per_atom": -0.018, "static_dielectric_constant": 27.035, "refractive_index": 4.334, "tauc_gap_ev": 0.439, "bulk_modulus_gpa": 30.644, "shear_modulus_gpa": 16.729, "electronic_dielectric_constant": 17.488, "hse06_gap_between_levels_at_gamma_ev": 0.593, "failures": [], "structure_from_the_learned_potential": {"cubic_cell_side_angstrom": 13.892, "positions_angstrom": {"Ge": [[3.502, 8.667, 11.137], [13.624, 7.815, 0.331], [2.081, 11.96, 2.598], [3.486, 11.57, 8.732], [11.116, 4.254, 10.117], [8.535, 2.523, 12.033], [12.823, 6.699, 6.307], [0.469, 1.008, 4.298], [9.785, 12.545, 9.533], [4.401, 12.484, 3.171], [5.298, 13.738, 10.798], [0.634, 0.085, 1.936], [12.1, 0.518, 5.227], [11.044, 1.926, 8.993], [11.015, 12.048, 13.699], [1.56, 1.957, 0.336], [4.543, 11.211, 13.74], [3.727, 13.313, 12.717], [9.092, 4.865, 11.502], [6.012, 5.494, 4.866], [5.492, 9.639, 12.134], [12.144, 0.715, 11.015], [7.894, 10.837, 7.11], [6.833, 5.957, 11.416], [13.13, 3.984, 6.256], [1.05, 2.527, 11.825], [6.883, 7.1, 0.98], [5.887, 5.956, 9.17], [6.314, 11.439, 10.704], [3.771, 7.367, 9.018], [5.792, 13.575, 6.538], [11.787, 8.382, 1.918], [3.076, 10.663, 6.436], [9.404, 5.471, 7.347], [13.21, 4.335, 11.554], [6.103, 7.746, 5.898], [9.693, 5.891, 3.589], [12.369, 12.701, 1.826], [5.079, 11.525, 5.295], [0.752, 6.328, 11.199], [1.448, 8.055, 3.74], [7.353, 8.059, 12.633], [9.832, 1.474, 13.845], [2.217, 7.97, 1.237], [2.246, 3.864, 8.366], [12.595, 10.494, 2.984], [11.706, 10.876, 6.675], [9.877, 8.355, 12.061], [3.828, 8.314, 6.72]], "Sb": [[13.211, 8.507, 11.678], [6.687, 4.475, 1.17], [4.758, 3.639, 6.327], [0.923, 10.576, 4.614], [10.326, 13.524, 3.421], [4.401, 5.114, 2.8], [4.13, 1.497, 0.49], [4.019, 0.35, 8.471], [5.018, 4.412, 12.726], [7.166, 9.892, 4.7], [11.739, 4.198, 2.819], [6.302, 1.678, 4.839], [12.847, 5.177, 0.202], [2.94, 6.635, 12.766], [3.815, 1.151, 3.514], [4.778, 7.93, 2.418], [1.493, 10.326, 10.43], [1.183, 12.462, 12.412]], "Se": [[11.272, 6.295, 8.878], [8.115, 4.404, 4.575], [8.576, 11.166, 11.125], [6.131, 3.672, 8.53], [10.691, 10.845, 4.484], [2.264, 13.833, 5.481], [9.881, 2.285, 2.224], [8.862, 1.241, 10.049], [8.594, 7.774, 2.573], [13.884, 2.914, 8.309], [7.489, 7.294, 7.904], [8.123, 13.199, 7.164], [1.539, 6.345, 8.895], [8.947, 13.186, 0.111], [12.161, 1.499, 13.328], [2.503, 6.736, 5.476], [9.977, 10.061, 8.132], [0.66, 0.452, 10.545], [2.988, 3.201, 10.634], [6.016, 11.601, 1.634], [1.316, 4.21, 1.081], [11.12, 2.632, 5.78], [10.367, 7.08, 5.642], [12.349, 13.11, 7.244], [13.265, 6.863, 3.716], [6.297, 1.706, 12.259], [5.853, 10.423, 8.557], [10.219, 9.824, 0.231], [13.381, 9.333, 7.09], [2.298, 10.406, 0.632], [11.765, 12.2, 11.338], [0.853, 3.332, 4.548], [10.007, 6.091, 13.373]]}}, "structure_relaxed_by_dft": {"cubic_cell_side_angstrom": 13.916, "positions_angstrom": {"Ge": [[3.457, 8.721, 11.12], [13.631, 7.868, 0.368], [2.005, 11.857, 2.586], [3.493, 11.37, 8.683], [11.277, 4.328, 10.133], [8.748, 2.728, 12.117], [12.966, 6.663, 6.295], [0.311, 0.841, 4.308], [9.672, 12.586, 9.683], [4.32, 12.472, 3.11], [5.528, 13.882, 10.628], [0.549, 0.02, 1.94], [11.903, 0.641, 5.151], [11.119, 1.991, 9.084], [10.953, 12.111, 13.718], [1.498, 1.933, 0.391], [4.508, 11.198, 13.684], [3.861, 13.338, 12.581], [9.29, 5.013, 11.499], [6.046, 5.433, 4.91], [5.481, 9.608, 12.109], [12.178, 0.747, 11.081], [7.803, 10.903, 7.167], [6.957, 5.934, 11.447], [13.294, 3.982, 6.256], [1.096, 2.552, 11.881], [6.947, 7.196, 1.033], [5.937, 5.935, 9.219], [6.183, 11.441, 10.637], [3.823, 7.397, 9.012], [5.609, 13.538, 6.499], [11.85, 8.501, 1.997], [3.166, 10.462, 6.365], [9.492, 5.43, 7.338], [13.316, 4.418, 11.596], [6.195, 7.694, 5.882], [9.764, 5.872, 3.618], [12.275, 12.731, 1.839], [5.062, 11.467, 5.204], [0.8, 6.425, 11.265], [1.491, 7.974, 3.739], [7.368, 8.08, 12.645], [9.964, 1.566, 13.872], [2.278, 7.913, 1.124], [2.294, 3.83, 8.409], [12.622, 10.601, 3.09], [11.538, 11.089, 6.684], [9.829, 8.62, 12.014], [3.874, 8.146, 6.625]], "Sb": [[13.199, 8.568, 11.715], [6.846, 4.567, 1.275], [4.844, 3.518, 6.365], [0.963, 10.525, 4.758], [10.161, 13.594, 3.353], [4.472, 5.161, 2.801], [4.097, 1.52, 0.468], [3.817, 0.079, 8.45], [5.285, 4.303, 12.849], [7.212, 9.925, 4.742], [11.829, 4.173, 2.78], [6.35, 1.553, 4.777], [12.817, 5.262, 0.18], [3.053, 6.648, 12.695], [3.897, 1.146, 3.339], [4.791, 8.013, 2.438], [1.416, 10.384, 10.459], [1.265, 12.529, 12.455]], "Se": [[11.424, 6.32, 8.812], [8.182, 4.381, 4.62], [8.452, 11.208, 11.265], [6.236, 3.643, 8.583], [10.595, 10.94, 4.462], [1.559, 13.239, 5.615], [9.853, 2.326, 2.234], [8.918, 1.394, 10.133], [8.809, 7.819, 2.545], [0.026, 2.924, 8.353], [7.583, 7.242, 7.904], [7.915, 13.266, 7.32], [1.586, 6.359, 8.953], [8.92, 13.355, 13.891], [12.297, 1.427, 13.431], [2.484, 6.522, 5.447], [9.894, 10.146, 8.191], [0.66, 0.469, 10.573], [3.048, 3.169, 10.672], [5.936, 11.514, 1.613], [1.271, 4.202, 1.102], [11.153, 2.858, 5.713], [10.478, 7.048, 5.651], [11.891, 13.379, 7.253], [13.278, 6.783, 3.615], [6.6, 2.001, 12.62], [5.897, 10.183, 8.564], [10.127, 9.926, 0.278], [13.32, 9.709, 7.143], [2.268, 10.409, 0.565], [11.735, 12.235, 11.36], [0.983, 3.103, 4.653], [10.143, 6.271, 13.37]]}}, "run_times": ["melt and quench on a learned NEP in LAMMPS, and an anneal on PET-MAD-S 1.6, 6 runs (100 atoms): 858 to 1,208 s each on 4 vCPUs (AMD EPYC, Intel Xeon).", "r²SCAN+rVV10 relaxation in VASP, 6 runs (100 atoms): 384 to 1,042 s each on 16 vCPUs (AMD EPYC, Intel Xeon).", "r²SCAN response to a field in VASP, 2 runs (100 atoms): 2,847 to 3,510 s each on 16 vCPUs (AMD EPYC).", "r²SCAN+rVV10 force constants in VASP, 2 runs (100 atoms): 603 to 645 s each on 16 vCPUs (AMD EPYC).", "r²SCAN+rVV10 elastic constants in VASP, 6 runs (100 atoms): 692 to 1,284 s each on 16 vCPUs (AMD EPYC).", "HSE06 levels in VASP, 4 runs (100 atoms): 99 to 314 s each on 16 vCPUs (AMD EPYC, Intel Xeon).", "r²SCAN optical spectrum in VASP, 4 runs (100 atoms): 295 to 666 s each on 16 vCPUs (AMD EPYC, Intel Xeon).", "r²SCAN response to a field in VASP, with no result, 2 runs: 82 to 91 s each on 16 vCPUs (AMD EPYC)."]}